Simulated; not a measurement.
{"fragment": "MoOCl", "formula": "MoOCl", "face": "tetragonal MoSi₂(110)", "about": "Part of a network of reactions for the thermal atomic layer deposition of MoSi2 on itself. The slab was cut from the crystal at rev-vdW-DF2's lattice (a = 3.215, c = 7.867 Å), and is 6.8 Å thick, with its lowest 50% of atoms held and Mo and Si outermost. In rev-vdW-DF2 its surface energy is 8% above that of the lowest face that was tried, (112), at chemical potentials midway between those of the film's equilibria with its two neighbouring solids. In rev-vdW-DF2's tests of this slab with Cl, CO and an adatom, a finer k-mesh than the energies' moved an energy of adsorption by up to 0.005 eV (0.2%), a wider cell (where the site was the same) by 0.007 eV (0.3%), and more held layers by 0.04 eV (2.1%), where the percentages are of those energies' mean size. The film is taken to be this form of the crystal, though it may grow in another, or be amorphous.", "method": "Plane-wave PAW DFT. rev-vdW-DF2 made the structures and vibrations, from starts that learned potentials proposed, and r²SCAN+rVV10, optB88-vdW and RPBE are single points on those structures. optB88-vdW is close kin to rev-vdW-DF2, so their agreement shows little, and RPBE has no dispersion, so it binds large fragments too weakly. A star marks what is adsorbed. Each fragment is alone in its cell on a clean face, where a film that grows is crowded and rough. Energies are electronic, with no zero-point energy unless they say so. The slab is Mo28Si56, with its lowest 42 atoms held, in a cell of 1.25 nm² by 22.5 Å, with a dipole correction. Its k-mesh is 2×2 shifted for structures and 3×3 for energies, which are extrapolated from a Gaussian smearing of 0.2 eV. Each energy had a search for lower electronic states. rev-vdW-DF2's also tested for a magnet, and the other methods have spin only where it found one. Free molecules and solids were relaxed in rev-vdW-DF2 too, in cells and meshes of their own, and each method has one cutoff for them and the slab. Atoms count as bonded within 1.22 times the sum of their covalent radii plus 0.1 Å, and hollows of different stacking aren't told apart. Wavenumbers are with the slab held still, so by the reduced mass the stretch of a bond to one of its atoms is too low, by up to about half where that atom is much the lighter.", "search": "The learned potential PET-MAD relaxed 112 starts, which were made by docking it at random sites. It then tried 64 changes to the lowest. Another learned potential relaxed 144 more starts. DFT relaxed 3 of the proposed structures.", "known_errors": ["Against 9 binding energies of H, O and small molecules on Ru, Rh and Ir, derived from measurements, the mean absolute error was 0.33 eV (29% of the mean size) in rev-vdW-DF2, 0.49 (43%) in r²SCAN+rVV10, 0.33 (29%) in optB88-vdW and 0.29 (25%) in RPBE. In rev-vdW-DF2, all of them were too strong. RPBE's error is mostly that of NH₃ and two alkanes, which it binds too weakly or not at all. In rev-vdW-DF2, 7 differences between them of over 0.2 eV (0.61 on average) were 25% off, and 100% had the right sign. So rev-vdW-DF2 missed our pass mark (0.2 eV and 25%, with differences under 50% off and 85% right in sign). Trends between faces are barely tested. No measured case had a halogen, a precursor or a large ligand, or was on Mo or a compound.", "In all 26 whole reactions that were checked against tabulated enthalpies (of metal halides, carbonyls and RuO₄), all four methods put the way from the gaseous precursor to the film too far uphill, by a mean 1.6 to 1.9 eV a molecule (47% to 57% of the mean size). Their spread doesn't show this error, and how it's shared among the steps is unknown.", "A random 75 early fragments were searched again, about three times as hard and from another seed. In rev-vdW-DF2 that found a state over 0.1 eV lower (3% of a mean formation energy) in 6 of them, by at most 0.8 eV. The larger ones among them had had about 50 to 65 starts on PET-MAD, where later ones have 112."], "adsorption_energy_eV": {"reaction": "MoOCl(g) → MoOCl*", "unpaired_electrons_in_the_gas": 3, "rev-vdW-DF2": -5.46, "r²SCAN+rVV10": -5.36, "optB88-vdW": -5.38, "RPBE": -4.1, "range": "1.36 eV, 27% of their mean size (0.10 eV without RPBE)", "signs": "agree"}, "formation_energy_eV": {"reaction": "Mo(solid) + HCl(g) + H2O(g) → MoOCl* + 1.5 H2(g)", "rev-vdW-DF2": -2.01, "r²SCAN+rVV10": -2.09, "optB88-vdW": -2.21, "RPBE": -1.35, "range": "0.86 eV, 45% of their mean size (0.20 eV without RPBE)", "signs": "agree"}, "desorption": {"about": "Whole, by detailed balance with an ideal gas, assuming that every collision sticks with no barrier, on 15 sites a nm². It may react sooner. The adsorbate's atoms vibrate harmonically on a rigid slab, with imaginary modes and those under 50 cm⁻¹ raised to that, which understates the entropy of what is loosely bound.", "°C": [200, 300, 400], "rev-vdW-DF2_zero_point_change_on_adsorbing_eV": 0.05, "free_energy_of_adsorption_at_10_Pa_eV": {"rev-vdW-DF2": [-3.97, -3.67, -3.37], "r²SCAN+rVV10": [-3.86, -3.56, -3.27], "optB88-vdW": [-3.88, -3.59, -3.29], "RPBE": [-2.6, -2.3, -2.01]}, "log10_rate_constant_per_s": {"rev-vdW-DF2": [-38.4, -28.5, -21.5], "r²SCAN+rVV10": [-37.3, -27.6, -20.7], "optB88-vdW": [-37.5, -27.7, -20.9], "RPBE": [-23.9, -16.5, -11.3], "range": [14.5, 12.0, 10.2], "range_without_RPBE": [1.1, 0.9, 0.8]}}, "in_rev-vdW-DF2": {"bonded": "Mo to 2 Mo and 2 Si; Cl to 1 Mo; O to 1 Mo", "bonds_to_the_slab_Å": {"Mo1–Si(s)": [2.37, 2.37], "Mo1–Mo(s)": [2.84, 3.01], "Cl2–Mo(s)": [2.59], "O3–Mo(s)": [2.08]}, "own_bonds_Å": {"Mo1–Cl2": 2.4, "Mo1–O3": 1.81}, "bader_charge_e": -0.79, "bader_charges_e": {"Mo1": 0.76, "Cl2": -0.6, "O3": -0.95}, "work_function_eV": {"clean": 4.45, "with_it": 4.57}, "d_band_centre_of_the_bonded_atoms_when_clean_eV": -0.11, "largest_move_of_a_slab_atom_Å": 0.22, "wavenumbers_cm-1": "74 104 135 167 174 225 314 401 726", "poses_and_their_eV_above_it_on_the_structures_mesh": [["Mo to 2 Mo and 2 Si; Cl to 1 Mo; O to 1 Mo", 0.0], ["Mo to 2 Mo and 2 Si; Cl to 1 Mo; O to 1 Mo", 0.02], ["Mo to 2 Mo and 2 Si; Cl to 1 Mo; O to 1 Mo and 1 Si", 0.2]], "structure_Å": "Mo1 0.00 0.00 1.84; Cl2 2.16 0.76 2.57; O3 -1.71 -0.56 2.06; Si(s) -0.34 1.47 0.02; Si(s) 0.60 -1.41 0.04; Mo(s) 2.23 0.78 -0.02; Mo(s) -2.04 -0.77 0.03"}, "run_times": ["a search for a fragment's poses with the learned potential PET-MAD (87 atoms): 381 s on 16 vCPUs (Intel Xeon).", "relaxations with a learned potential, and not DFT (87 atoms): 20 s on one shared H100.", "rev-vdW-DF2 relaxation of a slab, 4 runs (84 to 87 atoms): 23 to 216 s each on 16 vCPUs (AMD EPYC, Intel Xeon).", "rev-vdW-DF2 single point on a slab, with a search for lower electronic states, 3 runs (84 to 87 atoms): 35 to 457 s each on 16 vCPUs (AMD EPYC, Intel Xeon).", "r²SCAN+rVV10 single point on a slab, with a search for lower electronic states, 2 runs (84 to 87 atoms): 185 to 251 s each on 16 vCPUs (AMD EPYC, Intel Xeon).", "optB88-vdW single point on a slab, with a search for lower electronic states, 2 runs (84 to 87 atoms): 63 to 136 s each on 16 vCPUs (Intel Xeon).", "RPBE single point on a slab, with a search for lower electronic states, 2 runs (84 to 87 atoms): 61 to 101 s each on 16 vCPUs (Intel Xeon).", "rev-vdW-DF2 force constants of an adsorbate by finite differences in the DFT code (87 atoms): 373 s on 16 vCPUs (AMD EPYC)."]}